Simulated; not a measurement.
{"formula": "TaCrMn4", "space_group": "F-43m", "property": "optical response and colour of a metal", "method": {"name": "r²SCAN", "program": "dft", "known_error": "In our tests on 21 metals, its reflectance near 633 nm missed the measured one by 4 percentage points in the median, but by 19 to 28 in copper, TiN and AuAl₂, and in an earlier test by 38 in VN."}, "notes": ["The spectrum is that of independent particles, without local fields or spin–orbit coupling. The free electrons' damping isn't calculated, but taken as 0.1 eV. The transitions between bands are smeared by 0.1 eV, and their lifetimes, which would smooth peaks and dips, are left out.", "A reflectance is a flat surface's at normal incidence, and the colour is that of its mirror reflection in daylight. They and ε are means over polarisations. The film is free-standing and has that mean ε, and the sunlight is AM1.5G. The sphere is far smaller than the wavelength, and a value for a range is a mean over photon energy.", "These are the figures of the magnetic order that is given, and can change much with that order. The plasma energy and colour can be far off if the moments are false. Its magnetic order, with its orbitals, has less symmetry than the structure, and so adds to any difference between polarisations. Domains, or warmth, would average that part out.", "The lowest plasmon is taken as the first energy at which ε₁ rises through zero with an ε₂ under 2, or under 5 if that zero is sharp. The strongest peak of energy loss can lie far higher. Over 8 eV ε₁ often grazes zero, so the plasmon can be many eV wide, and another zero could have counted. Its energy hasn't been tested against measurement.", "The remaining notes are on the crystal's structure and ground state.", "r²SCAN puts the magnetic metals Cr, Fe and Co too low in energy beside many of their compounds, so one that has been made can seem unstable, most of all where that element is among its competing phases.", "r²SCAN can give a metal moments that are too large, or that the real one lacks, and can choose the wrong order."], "caution": "The crystal's structure or ground state is in some doubt; see the notes after the results.", "structure": {"cell": {"a": 6.906}, "sites": [["Ta", "4a", 0, 0, 0], ["Cr", "4c", 0.25, 0.25, 0.25], ["Mn", "16e", 0.624, 0.624, 0.624]], "relaxed_in": "r²SCAN", "starting_structure": "a calculated one from the Alexandria database"}, "values": {"unscreened_plasma_energy_of_free_electrons_eV": 2.02, "polarisation_of_plasmon_and_onset": "in the direction in which the crystal conducts best", "lowest_plasmon_eV": 16.75, "interband_onset_eV": null, "reflectance_percent": {"450 nm": 56, "550 nm": 58, "633 nm": 57, "650 nm": 57}, "permittivity_at_633_nm": {"ε1": 1.7, "ε2": 26}, "interband_ε2": {"0.5 eV": 106, "0.75 eV": 51, "1 eV": 49, "1.25 eV": 47, "1.5 eV": 40, "2 eV": 26, "3 eV": 20, "5 eV": 10}, "colour_CIELAB": {"L*": 80, "a*": 0, "b*": 1, "C*": 1}, "sunlight_absorbed_by_an_opaque_piece_percent": 39, "daylight_through_a_10_nm_film_percent": 17, "width_of_hyperbolic_range_eV": null, "absorption_of_a_small_sphere_in_water_um2_per_um3": {"400 to 700 nm": 11, "700 to 1350 nm": 3.4}, "mean_interband_ε2_from_800_to_2500_nm": 53}, "ground_state": {"method": "r²SCAN", "program": "dft", "energy_above_hull_meV_per_atom": 156, "magnetic_order": "antiferromagnetic"}, "notes_on_the_results": {"notes": ["The free electrons' plasma energy is 2.02 eV (2.1 along a, 2.1 along b and 1.8 along c). The plasmon is given for light polarised in the direction in which the crystal conducts best. That polarisation's ε₁ first rises through zero at 0.12 eV, but with an ε₂ of 292 that is too damped to count as a plasmon. The lowest zero that is sharp, or has little loss, is the plasmon at 16.75 eV.", "For light polarised in the direction in which the crystal conducts best, the ε₂ of the transitions between bands is already over 1 at 0.3 eV, the lowest energy that is looked at, so no onset is given. A clear window, in which it stays under 1 just above the plasmon, is looked for only where the plasmon lies under 5 eV.", "At 633 nm, depending on the polarisation, the reflectance runs from 56 to 58%, a contrast of 2 points.", "The absorption of a small sphere of it in water has no strong, clear peak between 0.5 and 5 eV, but rises to 51 μm² per μm³ by 5 eV. The sphere's plasmon needs ε₁ near −3.5 and a small ε₂.", "From 2.10 eV to 2.32 eV, ε₁ is negative for one polarisation and positive for another, and that is the widest of several such stretches. But to count as hyperbolic it has to be larger in size than ε₂ in both, and no such range is 0.05 eV wide. Within that stretch it comes nearest at 2.16 eV, where ε is −0.84 + 27i along c and 0.81 + 26i along b.", "The order of its spins splits polarisations that the structure makes alike, so its contrast between polarisations and any hyperbolic range may owe something to that order, and aren't given as values.", "The remaining notes are on the crystal's structure and ground state.", "In its magnetic order, a distortion strains the crystal by up to 0.4% and shifts atoms by up to 0.05 Å, which is averaged out in the structure that is given."]}, "run_times": {"this_property": ["r²SCAN single point with independent-particle optics (12 atoms, 490 k-points, 245-point k-mesh for the optics, 201 bands, k·p interpolation between the k-points, spin-polarised): 52 s on 16 vCPUs (AMD EPYC)."]}}